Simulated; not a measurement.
{"material": "amorphous SiO₂/largely crystalline HfO₂ with an oxide layer of Hg", "family": "dipole layers between amorphous silica and largely crystalline hafnia", "design": {"dopant": "Hg", "codopant": null, "share": 50}, "added_cations_1e14_per_cm2": {"Hg": 7.26}, "method": "Learned potentials made this structure. NEP89 quenched the two films, and PET-MAD relaxed them, and then, with every mass set to 25 u, melted the middle of the stack at 5000 K, held it at 3200 K for 4.5 ps, cooled it to 1400 K in 9 ps and then to 100 K, and relaxed it. r²SCAN at 500 eV (PAW, Γ point, dipole correction) then relaxed it for up to 12 steps, towards 0.12 eV/Å. Atoms tagged 0 stayed where the potentials put them, and those tagged 2 moved as one body. The undoped stacks' and crystalline oxides' values were calculated beforehand in the DFT code, with the same PAW files. A threshold shift is the vacuum step of a blank, which is the same stack with a layer of HfO₂, less this stack's.", "check_against_measurements": "This method missed its check: for six elements, differences between mean shifts were 0.32 V off, where 0.25 was allowed and predicting no change gives 0.44. That supports a large change's direction, and not its size. The other quantities are unchecked. No measured shift was compared for Hg.", "limits": "There is no silicon channel, gate metal or fixed charge, and the layer was put at the interface by hand. The potentials have no explicit long-range electrostatics. PET-MAD's energies favour large dipoles more than r²SCAN's do, so it probably exaggerates differences between layers. The slab's free faces can set its gap. The melt's height is fixed by an assumed volume for each oxide, which the added thickness mostly repeats.", "note": "This is one small glass. Its step scatters from glass to glass by 0.6 to 1.2 V, depending on the layer, so only the mean of many is a prediction. A state's shares are as the DFT code divides it among the atoms, and another division would give other shares.", "zero_of_the_shifts": "The blank only adds HfO₂ to HfO₂, which should shift nothing, yet its vacuum step lies 0.26 ± 0.05 V from that of the stack with no layer, for an unknown cause. So the zero of these shifts is unsure by about that much, and those from the blank were mostly more negative than the measured ones.", "r2SCAN": {"vacuum_step_hafnia_less_silica_eV": -1.532, "slab_gap_eV": 2.852, "highest_filled_state_shares": {"O": 0.9, "Si": 0.0, "Hf": 0.03, "Hg": 0.07}, "lowest_empty_state_shares": {"O": 0.53, "Si": 0.02, "Hf": 0.06, "Hg": 0.39}, "threshold_shift_V": 0.163, "largest_force_left_eV_per_angstrom": 0.111, "dopants": {"Hg": {"effective_coordination_number": 2.25, "oxygen_bond_angstrom": 2.036, "share_of_its_oxygens_on_Si": 0.47, "share_of_its_oxygens_on_Hf": 0.47}}, "Si_O_Si_bridges": 43, "oxygens_on_one_Si": 10, "O_O_bonds": 0}, "structure_from_the_learned_potentials": {"cell_angstrom": [10.5, 10.5, 29.0], "elements": "O O Si O O O O Si Si O O Si O O O Si O O Si Si Si O O Si O O O Si O O Si Si O O O O O Si Si O O O Si Si O O Si O O Si O O O O O O O O O Si O Si Si O O O O Si Si O O Si Hf O O O Hf Hf O O O Hf O Hf O Hf Hf O O Hf Hf O O O O Hf O O O O Hf Hf O Hf Hf O O O O O O O O O Hf Hf Hf Hf O O O O O Hf O O Hf O O O O Hf O O O Hf Hf O O O Hf O O O O O Hg Hg O O Hg Hg O Hg Hg Hg O O Hg O", "tags": "1000101110101100011011011111001100111011010100010001010111100101000010001122121211112122222221222112121221121122111212221221111111121222112212211111111111111111", "positions_angstrom": [[10.062, 7.307, 12.371], [0.514, 7.755, 8.002], [7.578, 5.099, 6.041], [5.448, 2.96, 7.395], [9.96, 3.77, 14.04], [6.96, 9.418, 5.824], [8.296, 8.108, 14.335], [9.238, 6.383, 11.278], [2.848, 0.409, 9.55], [1.35, 4.02, 5.456], [4.819, 10.007, 13.276], [0.034, 3.964, 6.441], [1.547, 1.158, 10.185], [6.088, 9.291, 11.098], [3.249, 5.728, 5.687], [6.077, 6.374, 8.294], [7.47, 6.648, 5.467], [9.906, 6.228, 9.813], [1.249, 1.922, 11.593], [3.808, 7.034, 6.451], [7.007, 2.227, 11.422], [2.304, 3.127, 11.878], [5.039, 7.69, 5.622], [9.318, 3.481, 12.592], [3.382, 4.389, 14.544], [1.447, 0.859, 12.784], [10.266, 2.586, 11.595], [5.489, 4.641, 10.674], [6.71, 7.757, 7.728], [0.316, 5.029, 7.632], [7.988, 0.322, 9.161], [5.056, 10.382, 11.716], [4.504, 6.445, 7.825], [2.979, 3.756, 7.528], [9.007, 4.906, 11.867], [3.731, 10.33, 10.794], [0.019, 9.492, 13.884], [4.164, 3.02, 8.352], [9.391, 8.537, 13.248], [0.418, 1.322, 15.177], [4.05, 3.232, 5.204], [2.0, 6.164, 9.363], [5.555, 2.891, 5.788], [1.05, 0.208, 14.205], [9.461, 0.794, 8.635], [3.743, 1.508, 8.76], [9.966, 0.881, 7.105], [8.193, 9.287, 9.611], [0.534, 10.145, 6.793], [2.902, 4.169, 5.936], [2.411, 9.718, 8.532], [5.928, 5.985, 9.866], [6.595, 4.036, 5.276], [7.924, 2.621, 12.702], [0.008, 2.388, 6.828], [8.503, 9.457, 12.219], [7.826, 7.185, 11.132], [4.973, 4.818, 12.21], [3.816, 6.754, 13.299], [0.559, 6.25, 8.643], [9.084, 4.483, 5.875], [7.617, 8.786, 11.031], [1.488, 8.949, 7.446], [4.384, 3.885, 9.718], [8.576, 0.774, 6.295], [6.12, 1.372, 5.613], [6.996, 5.216, 7.576], [7.029, 0.372, 6.55], [4.463, 5.338, 13.724], [2.605, 8.134, 6.56], [6.599, 0.377, 8.174], [6.583, 7.89, 6.103], [2.066, 0.158, 19.456], [8.784, 2.976, 17.57], [6.529, 5.427, 23.788], [1.61, 0.179, 21.982], [7.072, 7.02, 19.279], [2.721, 8.926, 22.264], [1.262, 3.63, 17.206], [9.387, 3.677, 21.784], [2.936, 8.953, 20.236], [4.969, 3.772, 19.834], [2.346, 10.066, 14.954], [9.092, 3.695, 19.542], [4.087, 1.929, 23.752], [5.15, 4.773, 16.873], [0.135, 0.175, 23.369], [4.14, 0.179, 21.788], [9.336, 1.928, 23.744], [2.724, 1.928, 22.273], [7.971, 5.426, 22.26], [9.334, 5.431, 23.74], [6.531, 8.922, 23.789], [2.586, 2.02, 20.16], [1.278, 1.927, 23.796], [5.386, 0.173, 23.373], [4.138, 3.676, 21.789], [1.708, 0.8, 17.563], [3.91, 6.35, 17.44], [6.857, 3.674, 21.981], [3.742, 7.098, 19.49], [5.384, 7.174, 23.366], [6.684, 6.248, 17.393], [5.385, 3.675, 23.374], [7.973, 1.926, 22.266], [8.027, 5.374, 20.165], [2.912, 5.26, 20.194], [1.608, 3.677, 21.983], [0.183, 5.046, 19.596], [0.325, 7.311, 15.756], [9.385, 7.175, 21.777], [6.857, 0.175, 21.979], [3.746, 3.771, 18.265], [5.528, 1.917, 20.118], [0.083, 2.019, 17.016], [0.132, 3.676, 23.372], [6.989, 1.972, 17.329], [2.721, 5.428, 22.266], [1.277, 5.429, 23.79], [9.389, 0.18, 21.781], [5.249, 2.615, 16.301], [4.135, 7.174, 21.782], [6.53, 1.923, 23.792], [5.435, 10.457, 19.799], [8.286, 1.914, 20.176], [9.55, 0.242, 17.623], [8.961, 0.051, 19.558], [3.942, 0.126, 18.614], [5.457, 8.329, 19.36], [7.89, 8.966, 20.184], [0.199, 2.354, 19.239], [0.132, 7.176, 23.364], [0.256, 9.474, 19.699], [1.604, 7.177, 21.972], [4.088, 8.924, 23.739], [7.971, 8.925, 22.258], [0.034, 7.219, 19.745], [5.432, 5.79, 19.722], [6.855, 7.176, 21.971], [1.279, 8.923, 23.789], [1.78, 3.757, 19.144], [9.336, 8.927, 23.734], [4.086, 5.429, 23.744], [7.556, 1.128, 15.664], [1.733, 7.233, 18.827], [6.373, 3.776, 18.256], [3.108, 8.383, 14.162], [2.121, 4.682, 10.648], [5.651, 1.417, 11.794], [6.72, 3.611, 10.659], [1.423, 4.126, 14.231], [3.485, 1.593, 16.698], [5.586, 5.344, 14.924], [7.654, 7.032, 15.837], [2.087, 6.688, 16.509], [10.249, 9.009, 16.704], [7.783, 1.26, 10.426], [6.964, 0.32, 18.494], [6.258, 0.316, 14.448], [9.036, 7.312, 18.537]]}, "structure_after_r2SCAN": {"cell_angstrom": [10.5, 10.5, 29.0], "elements": "O O Si O O O O Si Si O O Si O O O Si O O Si Si Si O O Si O O O Si O O Si Si O O O O O Si Si O O O Si Si O O Si O O Si O O O O O O O O O Si O Si Si O O O O Si Si O O Si Hf O O O Hf Hf O O O Hf O Hf O Hf Hf O O Hf Hf O O O O Hf O O O O Hf Hf O Hf Hf O O O O O O O O O Hf Hf Hf Hf O O O O O Hf O O Hf O O O O Hf O O O Hf Hf O O O Hf O O O O O Hg Hg O O Hg Hg O Hg Hg Hg O O Hg O", "tags": "1000101110101100011011011111001100111011010100010001010111100101000010001122121211112122222221222112121221121122111212221221111111121222112212211111111111111111", "positions_angstrom": [[10.079, 7.148, 12.299], [0.514, 7.755, 8.002], [7.578, 5.099, 6.041], [5.448, 2.96, 7.395], [9.969, 3.737, 14.031], [6.96, 9.418, 5.824], [8.474, 7.962, 14.388], [9.213, 6.276, 11.22], [2.864, 0.4, 9.545], [1.35, 4.02, 5.456], [4.769, 9.908, 13.243], [0.034, 3.964, 6.441], [1.57, 1.165, 10.167], [6.112, 9.245, 11.109], [3.249, 5.728, 5.687], [6.077, 6.374, 8.294], [7.47, 6.648, 5.467], [9.865, 6.174, 9.754], [1.28, 1.883, 11.595], [3.808, 7.034, 6.451], [7.003, 2.176, 11.441], [2.294, 3.119, 11.906], [5.039, 7.69, 5.622], [9.327, 3.41, 12.593], [3.446, 4.269, 14.587], [1.554, 0.784, 12.734], [10.276, 2.484, 11.636], [5.496, 4.592, 10.639], [6.71, 7.757, 7.728], [0.316, 5.029, 7.632], [7.994, 0.298, 9.165], [5.061, 10.328, 11.711], [4.504, 6.445, 7.825], [2.979, 3.756, 7.528], [9.0, 4.794, 11.797], [3.757, 10.292, 10.759], [0.189, 9.264, 13.689], [4.164, 3.02, 8.352], [9.452, 8.372, 13.193], [0.263, 1.083, 15.002], [4.05, 3.232, 5.204], [1.98, 6.162, 9.398], [5.555, 2.891, 5.788], [1.074, 0.052, 14.085], [9.461, 0.794, 8.635], [3.743, 1.508, 8.76], [9.966, 0.881, 7.105], [8.203, 9.259, 9.608], [0.534, 10.145, 6.793], [2.902, 4.169, 5.936], [2.411, 9.718, 8.532], [5.931, 5.949, 9.857], [6.595, 4.036, 5.276], [7.92, 2.573, 12.718], [0.008, 2.388, 6.828], [8.531, 9.328, 12.23], [7.817, 7.114, 11.101], [4.927, 4.72, 12.149], [3.898, 6.637, 13.343], [0.559, 6.25, 8.643], [9.084, 4.483, 5.875], [7.634, 8.723, 11.022], [1.488, 8.949, 7.446], [4.363, 3.878, 9.706], [8.576, 0.774, 6.295], [6.12, 1.372, 5.613], [6.996, 5.216, 7.576], [7.029, 0.372, 6.55], [4.508, 5.189, 13.679], [2.605, 8.134, 6.56], [6.599, 0.377, 8.174], [6.583, 7.89, 6.103], [1.969, -0.357, 19.205], [8.638, 2.47, 17.563], [6.546, 4.864, 23.606], [1.628, -0.384, 21.8], [7.088, 6.477, 19.063], [2.738, 8.363, 22.082], [1.066, 3.203, 17.052], [9.404, 3.115, 21.601], [3.006, 8.489, 20.043], [4.829, 3.334, 19.575], [2.369, 9.971, 14.888], [9.106, 3.174, 19.445], [4.104, 1.366, 23.57], [5.09, 4.344, 16.602], [0.152, -0.387, 23.187], [4.158, -0.383, 21.606], [9.353, 1.366, 23.561], [2.741, 1.366, 22.09], [7.988, 4.864, 22.078], [9.351, 4.869, 23.557], [6.548, 8.359, 23.606], [2.608, 1.456, 19.96], [1.295, 1.364, 23.614], [5.403, -0.39, 23.191], [4.155, 3.113, 21.606], [1.593, 0.416, 17.389], [3.92, 5.929, 17.296], [6.874, 3.112, 21.799], [3.745, 6.589, 19.332], [5.402, 6.611, 23.184], [6.652, 5.835, 17.168], [5.402, 3.112, 23.192], [7.99, 1.363, 22.084], [8.025, 4.848, 19.987], [2.953, 4.68, 20.013], [1.625, 3.114, 21.8], [0.188, 4.536, 19.49], [0.456, 6.996, 15.501], [9.402, 6.613, 21.595], [6.874, -0.388, 21.796], [3.621, 3.341, 17.998], [5.455, 1.414, 19.381], [-0.094, 1.569, 16.889], [0.15, 3.114, 23.189], [6.77, 1.524, 17.518], [2.738, 4.866, 22.084], [1.294, 4.866, 23.608], [9.406, -0.382, 21.599], [5.191, 2.192, 16.166], [4.152, 6.611, 21.6], [6.547, 1.36, 23.61], [5.211, 9.853, 19.537], [8.207, 1.372, 20.001], [9.514, -0.262, 17.5], [8.857, -0.52, 19.381], [3.812, -0.516, 18.237], [5.476, 7.813, 19.19], [8.007, 8.273, 20.021], [0.181, 1.847, 19.12], [0.15, 6.613, 23.181], [0.244, 8.932, 19.493], [1.621, 6.614, 21.789], [4.105, 8.362, 23.556], [7.988, 8.363, 22.076], [-0.022, 6.699, 19.563], [5.418, 5.304, 19.577], [6.872, 6.613, 21.789], [1.296, 8.361, 23.606], [1.718, 3.254, 18.936], [9.354, 8.364, 23.552], [4.103, 4.866, 23.562], [7.456, 0.724, 15.842], [1.731, 6.689, 18.726], [6.257, 3.467, 18.053], [3.131, 8.264, 14.15], [2.098, 4.673, 10.678], [5.658, 1.356, 11.822], [6.71, 3.544, 10.644], [1.439, 4.002, 14.34], [3.413, 1.152, 16.48], [5.716, 5.062, 14.758], [7.628, 6.732, 15.678], [2.141, 6.388, 16.369], [10.249, 8.58, 16.528], [7.786, 1.207, 10.45], [6.941, -0.381, 18.446], [6.186, 0.083, 14.515], [9.065, 6.718, 18.264]]}, "run_times": ["melt and quench of 2 cells with the learned potential PET-MAD, 64 runs (160 atoms): 2,447 to 7,797 s each on 4 vCPUs (AMD EPYC, Intel Xeon).", "r²SCAN relaxation, 121 runs (160 atoms): 114 to 1,939 s each on 16 vCPUs (AMD EPYC, Intel Xeon).", "HSE06 single point, 3 runs (160 atoms): 553 to 1,151 s each on 16 vCPUs (AMD EPYC, Intel Xeon)."]}